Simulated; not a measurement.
{"formula": "Mo3Rh5", "space_group": "Amm2", "property": "optical response and colour of a metal", "method": {"name": "r²SCAN", "program": "dft", "known_error": "In our tests on 21 metals, its reflectance near 633 nm missed the measured one by 4 percentage points in the median, but by 19 to 28 in copper, TiN and AuAl₂, and in an earlier test by 38 in VN."}, "notes": ["The spectrum is that of independent particles, without local fields or spin–orbit coupling. The free electrons' damping isn't calculated, but taken as 0.1 eV. The transitions between bands are smeared by 0.1 eV, and their lifetimes, which would smooth peaks and dips, are left out.", "A reflectance is a flat surface's at normal incidence, and the colour is that of its mirror reflection in daylight. They and ε are means over polarisations. The film is free-standing and has that mean ε, and the sunlight is AM1.5G. The sphere is far smaller than the wavelength, and a value for a range is a mean over photon energy. The dip is the lowest clear local minimum from 390 to 750 nm, and its place is only rough.", "The lowest plasmon is taken as the first energy at which ε₁ rises through zero with an ε₂ under 2, or under 5 if that zero is sharp. The strongest peak of energy loss can lie far higher. Over 8 eV ε₁ often grazes zero, so the plasmon can be many eV wide, and another zero could have counted. Its energy hasn't been tested against measurement."], "structure": {"cell": {"a": 4.371, "b": 5.453, "c": 9.56}, "sites": [["Mo", "2a", 0, 0, 0], ["Mo", "2a", 0, 0, 0.4949], ["Mo", "2b", 0.5, 0, 0.6653], ["Rh", "2b", 0.5, 0, 0.1641], ["Rh", "4d", 0, 0.2483, 0.2447], ["Rh", "4e", 0.5, 0.2477, 0.9132]], "relaxed_in": "r²SCAN", "starting_structure": "a calculated one, made by putting other elements into a structure from the Materials Project or the Crystallography Open Database and relaxing it with the learned potential PET-OMat"}, "values": {"unscreened_plasma_energy_of_free_electrons_eV": 4.27, "least_unscreened_plasma_energy_over_polarisations_eV": 3.6, "polarisation_of_plasmon_and_onset": "along b", "lowest_plasmon_eV": 10.5, "interband_onset_eV": null, "reflectance_percent": {"450 nm": 67, "550 nm": 66, "633 nm": 66, "650 nm": 66}, "permittivity_at_633_nm": {"ε1": 0.2, "ε2": 45}, "dip_in_reflectance": {"wavelength_nm": 560, "reflectance_percent": 66}, "interband_ε2": {"0.5 eV": 143, "0.75 eV": 85, "1 eV": 67, "1.25 eV": 50, "1.5 eV": 49, "2 eV": 44, "3 eV": 32, "5 eV": 11}, "colour_CIELAB": {"L*": 85, "a*": 0, "b*": 0, "C*": 0}, "sunlight_absorbed_by_an_opaque_piece_percent": 32, "daylight_through_a_10_nm_film_percent": 9, "width_of_hyperbolic_range_eV": 0.0, "absorption_of_a_small_sphere_in_water_um2_per_um3": {"400 to 700 nm": 6.6, "700 to 1350 nm": 2.7}, "mean_interband_ε2_from_800_to_2500_nm": 73}, "ground_state": {"method": "r²SCAN", "program": "dft", "energy_above_hull_meV_per_atom": 23, "magnetic_order": "none"}, "notes_on_the_results": {"notes": ["The free electrons' plasma energy is 4.27 eV (3.6 along a, 4.6 along b and 4.6 along c). The plasmon is given for light polarised along b, where the crystal conducts best. That polarisation's ε₁ first rises through zero at 0.93 eV, but with an ε₂ of 66 that is too damped to count as a plasmon. The lowest zero that is sharp, or has little loss, is the plasmon at 10.50 eV.", "For light polarised along b, the ε₂ of the transitions between bands is already over 1 at 0.3 eV, the lowest energy that is looked at, so no onset is given. A clear window, in which it stays under 1 just above the plasmon, is looked for only where the plasmon lies under 5 eV.", "At 633 nm, by axis, ε is −2.5 + 41i along a, −12 + 50i along b and 15 + 44i along c. Depending on the polarisation, it reflects 66% along a, 71% along b and 62% along c, a contrast of 9 points.", "The absorption of a small sphere of it in water has no strong, clear peak between 0.5 and 5 eV, but rises to 35 μm² per μm³ by 5 eV. The sphere's plasmon needs ε₁ near −3.5 and a small ε₂.", "From 0.94 eV to 2.51 eV, ε₁ is negative for one polarisation and positive for another, and that is the widest of several such stretches. But to count as hyperbolic it has to be larger in size than ε₂ in both, and no such range is 0.05 eV wide. Within that stretch it comes nearest at 2.06 eV, where ε is −2.0 + 42i along a, −12 + 44i along b and 13 + 45i along c."]}, "run_times": {"this_property": ["r²SCAN single point with independent-particle optics (8 atoms, 576 k-points, 288-point k-mesh for the optics, 141 bands, k·p interpolation between the k-points): 2.1 min on 4 vCPUs (AMD EPYC)."]}}